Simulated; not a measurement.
{"formula": "Cs3CeAc3Se8", "space_group": "R-3m", "property": "orbital make-up of the electronic states", "method": {"name": "r²SCAN+rVV10, with Löwdin's projections of the states", "program": "our DFT code", "known_error": "In our tests on 61 crystals, our DFT code and VASP agreed within 0.05 eV on a centre and 1 point on a share nine times in ten, but another choice of orbitals often changes a share by 10 to 60% of itself, and typically moves a centre by 0.1 eV, or by 0.3 for an early metal's d and 0.7 for a metal's p."}, "notes": ["Our DFT code projects the states on free atoms' orbitals, made orthogonal by Löwdin's method, and our own script averages over energy, so counts and shares are approximate.", "A shell's centre is the mean energy of the middle 80% of its filled states, over all its element's atoms, and its marks are the means around their 10% and 90% points. Its count includes its share of the bonds, so a formally empty shell has one too.", "Energies are from the valence-band top, and states are counted down to −12 eV, or −17 for Cs 5p, Ce 5d, Ac 6d and Se 4p. A shell may have gaps between its marks, so its centre is a mean and needn't be a level. Weight in a distant band can pull a mark far out, and the centre too.", "The shares of the highest filled and the lowest empty state are means over any states that are degenerate with them. Those within 0.3 eV can differ, since a flatter band nearby can outweigh that state.", "The rest of the states lies in shells that aren't named, such as most elements' outer s, or in no orbital, as between the atoms. Most metals' empty p shells aren't projected on, so their neighbours' counts and shares take in part of that weight.", "The empty d shell of Cs isn't projected on, so the other atoms' shares take in part of that weight.", "The d shells of Ce and Ac are wide enough to take in part of the neighbours' states, so their weight in the filled states can be too high.", "The f shell of Ac is empty in the free atom, so its count is mixed in from other states, and its weight in the filled states depends much on the projection.", "These states are calculated without spin–orbit coupling, which would split Ce 4f, Cs 5p and Se 4p.", "The remaining notes are on the crystal's structure and ground state.", "r²SCAN leaves the 4f electron of trivalent Ce at the Fermi level, which can make an insulator a metal. A partly filled 4f shell has several states in r²SCAN, and a calculation can end in one that is up to 0.1 eV per atom above the lowest.", "The gap in r²SCAN+rVV10 is typically 20 to 30% too narrow, by our tests.", "With spin–orbit coupling a gap in r²SCAN+rVV10 is usually too narrow, so it needn't be nearer the real one than the gap without."], "caution": "The crystal's structure or ground state is in some doubt; see the notes after the results.", "values": {"filled_shells": {"Cs 5p": {"electrons_per_atom": 6.0, "centre_eV": -7.61, "lower_mark_eV": -7.9, "upper_mark_eV": -7.5}, "Ce 5d": {"electrons_per_atom": 2.1, "centre_eV": null, "lower_mark_eV": null, "upper_mark_eV": -0.8}, "Ce 4f": {"electrons_per_atom": 1.0, "centre_eV": -0.36, "lower_mark_eV": -0.9, "upper_mark_eV": -0.1}, "Ac 6d": {"electrons_per_atom": 1.7, "centre_eV": null, "lower_mark_eV": null, "upper_mark_eV": -0.6}, "Ac 5f": {"electrons_per_atom": 0.4, "centre_eV": -1.8, "lower_mark_eV": -10.6, "upper_mark_eV": -0.2}, "Se 4p": {"electrons_per_atom": 4.7, "centre_eV": -0.95, "lower_mark_eV": -1.9, "upper_mark_eV": -0.2}}, "shares_within_0.3_eV_of_the_valence_band_top_percent": {"Se 4p": 84, "Ce 4f": 7, "Ac 5f": 4, "Ac 6d": 2, "the rest": 3}, "shares_within_0.3_eV_of_the_conduction_band_bottom_percent": {"Ce 4f": 95, "Se 4p": 3, "Ac 6d": 1, "the rest": 1}, "shares_of_the_highest_filled_state_percent": {"Se 4p": 90, "Ac 5f": 6, "Ac 6d": 1, "the rest": 3}, "shares_of_the_lowest_empty_state_percent": {"Ce 4f": 99}}, "structure": {"cell": {"a": 9.017, "c": 25.283}, "sites": [["Cs", "9d", 0.5, 0, 0.5], ["Ce", "3a", 0, 0, 0], ["Ac", "9e", 0.5, 0, 0], ["Se", "6c", 0, 0, 0.2669], ["Se", "18h", 0.1553, 0.8447, 0.0621]], "relaxed_in": "r²SCAN+rVV10", "starting_structure": "a calculated one from the Alexandria database"}, "ground_state": {"method": "r²SCAN+rVV10", "program": "our DFT code", "energy_above_hull_meV_per_atom": 49, "magnetic_order": "none"}, "notes_on_the_results": {"notes": ["Part of Ce 5d lies far down, among the s bands, which pull its lower mark down to −10.5 eV, and can pull its centre too, which comes out at −2.26 eV, so neither is given as a value.", "Part of Ac 6d lies far down, among the s bands, which pull its lower mark down to −11.0 eV, and can pull its centre too, which comes out at −2.55 eV, so neither is given as a value.", "The highest energy at which Cs 5p holds most of the states is −7.47 eV, and the next band begins 5.05 eV above that.", "The remaining notes are on the crystal's structure and ground state.", "Its Ce comes out tetravalent, with no moment, which is doubtful in a compound without N, O, F or Cl: in our tests Ce was trivalent in all 30 such compounds that had a gap and a measured structure, though most of their formulas ask for that. So the real crystal, if it exists, may have moments on Ce, and then a narrower gap or none, whatever the method's usual error."]}, "run_times": {"this_property": ["Our DFT code, r²SCAN+rVV10 single point with density of states (15 atoms, 4×4×4 k-mesh, 8×8×8 k-mesh for the density of states): 97 s on 16 vCPUs (Intel Xeon)."]}}